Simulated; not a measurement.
{"formula": "CuInSnSe4", "space_group": "Imma", "property": "electric field gradients and quadrupole couplings", "method": {"name": "r²SCAN+rVV10", "program": "dft", "known_error": "In our tests on 74 crystals, 83 quadrupole couplings of various elements lay typically 10% from the measured ones, and within 25% four times in five, though small ones can be far off."}, "notes": ["The gradients are for atoms at rest. Vzz is the tensor's principal value of largest size. A coupling is the size of eQVzz/h, for the isotope's tabulated quadrupole moment Q (Stone, IAEA, INDC(NDS)-0833, 2021). A site's number counts its element's sites in the structure's order.", "Spin–orbit coupling is left out, which can move the gradients at and beside In and Sn. In our tests it moved some heavy elements' by next to nothing, and Bi's in Bi₂Se₃ by over half.", "The remaining notes are on the crystal's structure and ground state.", "r²SCAN+rVV10 puts Cu's and Ag's filled d levels too high, so such a compound's gap is typically 0.6 to 1.1 eV too narrow, and can close."], "caution": "Some of these results are doubtful; see the notes after them.", "structure": {"cell": {"a": 7.771, "b": 7.816, "c": 10.991}, "sites": [["Cu", "4e", 0, 0.25, 0.6336], ["In", "4c", 0.25, 0.25, 0.25], ["Sn", "4a", 0, 0, 0], ["Se", "8h", 0, 0.0059, 0.2452], ["Se", "8i", 0.247, 0.25, 0.999]], "relaxed_in": "r²SCAN+rVV10", "starting_structure": "a calculated one from the Alexandria database"}, "values": {"sites": {"Cu": {"Vzz_1e21_V_per_m2": -0.82, "asymmetry": 0.88, "Vzz_axis": "along a", "isotope": "63Cu", "quadrupole_coupling_size_MHz": 4.35, "highest_NQR_line_MHz": 2.44}, "In": {"Vzz_1e21_V_per_m2": 2.2, "asymmetry": 0.01, "isotope": "115In", "quadrupole_coupling_size_MHz": 41.1, "highest_NQR_line_MHz": 6.85}, "Sn": {"Vzz_1e21_V_per_m2": -3.08, "asymmetry": 0.32}, "Se1": {"Vzz_1e21_V_per_m2": 10.9, "asymmetry": 0.38}, "Se2": {"Vzz_1e21_V_per_m2": -9.66, "asymmetry": 0.33}}}, "ground_state": {"method": "r²SCAN+rVV10", "program": "dft", "energy_above_hull_meV_per_atom": 3, "magnetic_order": "none"}, "notes_on_the_results": {"notes": ["By Löwdin's projections, Cu's d orbitals hold 9.78 electrons, and dxy + dx²−y² − (dxz + dyz)/2 − dz² is −0.03, with z along the axis of Vzz. These counts move charge from anions to cations, so they compare only between sites with like neighbours, and to about 0.03 electron. A positive imbalance makes Vzz more positive, but uneven p orbitals, which aren't counted, often outweigh it.", "Where the asymmetry is near 1, Vzz's sign and axis say little."]}, "run_times": {"this_property": ["r²SCAN+rVV10 single point with electric field gradients (14 atoms, 5×5×5 k-mesh): 34 s on 4 vCPUs (AMD EPYC).", "r²SCAN+rVV10 single point (14 atoms, 5×5×5 k-mesh): 48 s on 4 vCPUs (AMD EPYC).", "Together these used 5.5 vCPU-minutes."]}}